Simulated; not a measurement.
{"formula": "LaRh2Pt3", "space_group": "Cmmm", "property": "relaxed structure and formation energy", "method": {"name": "r²SCAN", "program": "our DFT code", "known_error": "On alloys and other crystals with few anions or none in our tests, it missed measured formation enthalpies by 0.05 eV per atom and volumes by 1.5% on average. Its competing phases and elements may have used any of our builds. Put on one zero, their energies agreed within 0.13 meV per atom in nine of ten, but about one magnetic run in fifty ended in another state."}, "notes": ["A learned potential took the relaxation's first steps, and DFT finished it. No distortion of lower symmetry was looked for, except any that an order of spins or orbitals brings, so the crystal may be unstable against one.", "The values with spin–orbit coupling rest on a further run, with no atom moved. All the others leave it out. In our tests on six compounds, our DFT code and VASP differed by 0.01 eV per atom on average in the coupling's effect on the formation energy.", "The hull is built from a list of measured and predicted phases of these elements, in the same method. Most of those were relaxed by a learned potential and then loosely by DFT, which in a few left the potential's cell as it was.", "In our tests the cohesive energies of 22 transition metals missed by 0.4 eV per atom on average, and a compound carries its elements' errors in proportion.", "The states at the Fermi level are averaged over about 0.1 eV.", "A label such as Pt1 counts that element's sites, in the structure's order.", "The formation energy is relative to double hcp La, fcc Rh and fcc Pt.", "Our list of phases has no other structure of this formula, so none was compared."], "values": {"formation_energy_eV_per_atom": -0.677, "energy_above_hull_meV_per_atom": 8, "cohesive_energy_eV_per_atom": 5.99, "band_gap_eV": 0.0, "states_at_fermi_level_per_eV_per_atom": 0.69, "unenhanced_sommerfeld_coefficient_mJ_per_K2_per_mol_of_atoms": 1.62, "density_g_per_cm3": 14.21, "volume_Å3_per_atom": 18.11, "magnetic_order": "none", "formation_energy_with_spin_orbit_eV_per_atom": -0.662, "band_gap_with_spin_orbit_eV": 0.0, "states_at_fermi_level_with_spin_orbit_per_eV_per_atom": 0.7, "dimensions_of_bonding": 3, "is_polar": false, "nearest_neighbours_Å": {"Rh–Pt": 2.66, "La–Pt": 3.1}, "neighbours": {"La": "10 Pt (6 at 3.10 and 4 at 3.44 Å) and 8 Rh at 3.46 Å", "Rh": "6 Pt (4 at 2.66 and 2 at 2.70 Å), 2 Rh at 2.66 Å and 4 La at 3.46 Å [icosahedron]", "Pt1": "4 Rh at 2.70 Å, 4 Pt at 2.70 Å and 4 La at 3.44 Å [icosahedron]", "Pt2": "4 Rh at 2.66 Å, 5 Pt (2 at 2.70, 2 at 3.06 and 1 at 3.19 Å) and 3 La at 3.10 Å"}, "lowest_mixture_of_other_formulas": [{"formula": "LaRhPt4", "space_group": "Cmmm", "share_of_atoms": 0.5, "formation_energy_eV_per_atom": -0.764, "structure_is_by_analogy": true}, {"formula": "La2Rh3Pt4", "space_group": "P1", "share_of_atoms": 0.375, "formation_energy_eV_per_atom": -0.808, "structure_is_from": "our own calculations"}, {"formula": "Rh", "share_of_atoms": 0.125}], "energy_above_that_mixture_meV_per_atom": 8}, "structure": {"cell": {"a": 5.326, "b": 9.376, "c": 4.353}, "sites": [["La", "2a", 0, 0, 0], ["Rh", "4f", 0.25, 0.25, 0.5], ["Pt", "2c", 0.5, 0, 0.5], ["Pt", "4i", 0, 0.3301, 0]], "relaxed_in": "r²SCAN", "before_relaxation": {"source": "a guess, made by putting other elements into another crystal's structure, and relaxing or resizing it with learned potentials", "space_group": "Cmmm", "cell": {"a": 5.39, "b": 9.344, "c": 4.342}, "sites": [["La", "2a", 0, 0, 0], ["Rh", "4f", 0.25, 0.25, 0.5], ["Pt", "2c", 0.5, 0, 0.5], ["Pt", "4i", 0, 0.3322, 0]]}}, "notes_on_the_results": {"notes": ["The relaxed crystal is itself among the listed phases, one built by analogy with a form of LaNi₃Rh₂.", "No lower state came from starting with parallel or opposed spins."]}, "run_times": {"relaxation_and_ground_state": ["The learned potential PET-MAD, first guess at the structure, which DFT may not use (6 atoms): 12 s on 4 vCPUs (AMD EPYC).", "Our DFT code, r²SCAN single point, 12 runs: from 7 s (6 atoms, 336 k-points, light settings) to 44 s (12 atoms, 160 k-points, spin-polarised, light settings) on 4 vCPUs (Intel Xeon), summing to 3.8 min.", "Our DFT code, r²SCAN single point (12 atoms, 168 k-points, spin-polarised, light settings): 33 s on 16 vCPUs (Intel Xeon).", "Our DFT code, r²SCAN relaxation (6 atoms, 360 k-points, 6 steps): 16 s on 4 vCPUs (Intel Xeon).", "Our DFT code, r²SCAN relaxation (6 atoms, 864 k-points, 4 steps): 12 s on 16 vCPUs (Intel Xeon).", "Our DFT code, r²SCAN single point with band energies (6 atoms, 420 k-points, bands at 316 k-points): 6 s on 16 vCPUs (Intel Xeon).", "Our DFT code, r²SCAN single point with density of states (6 atoms, 216 k-points, 1,728-point k-mesh for the density of states): 22 s on 4 vCPUs (Intel Xeon).", "Our DFT code, r²SCAN+SOC single point with density of states (6 atoms, 216 k-points, 1,728-point k-mesh for the density of states): 19 s on 16 vCPUs (Intel Xeon).", "Together these used 37 vCPU-minutes."]}}